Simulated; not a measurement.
{"formula": "AgSb2O6", "space_group": "C2/m", "property": "infrared spectrum", "method": {"name": "PBEsol+U (U = 5 eV on Ag), from the harmonic vibrations at Γ and the Born charges", "program": "dft", "known_error": "In our tests of r²SCAN on 200 measured infrared and Raman lines of 41 crystals, half of the frequencies were within 1.6% and nine in ten within 7%, soft ones worst, but no intensity was compared with a measurement; none of those tests was on a magnet or was in PBEsol+U."}, "notes": ["By symmetry, the optical modes are 6Ag + 6Bg, seen in Raman spectra alone; and 5Au + 7Bu, seen in infrared spectra alone.", "Only a few kinds of bond are examined in naming a mode's motion, so it may also stretch others.", "The lines are at their harmonic, transverse frequencies. Stability away from Γ wasn't calculated. Intensities are areas, averaged over directions and for a mole of the formula as it's written. A relative one has the largest as 100, and is null where symmetry forbids the line. Brackets give the direction of the field that is absorbed. Only the main shares of the kinetic energy are given.", "The values leave out spin–orbit coupling.", "The remaining notes are on the crystal's structure and ground state.", "r²SCAN can choose the wrong magnetic order, or give one to a crystal that really has none."], "caution": "The crystal's structure or ground state is in some doubt; see the notes after the results.", "structure": {"cell": {"a": 5.233, "b": 9.238, "c": 4.783, "beta": 95.48}, "sites": [["Ag", "2a", 0, 0, 0], ["Sb", "4h", 0, 0.3312, 0.5], ["O", "4i", 0.3483, 0, 0.2752], ["O", "8j", 0.2029, 0.183, 0.7258]], "relaxed_in": "r²SCAN", "starting_structure": "a calculated one, made by putting other elements into a structure from the Materials Project or the Crystallography Open Database and relaxing it with the learned potential PET-OMat"}, "values": {"infrared_active_lines": 12, "strongest_line_cm-1": 502, "its_intensity_km_per_mol": 2358, "total_intensity_km_per_mol": 6595, "highest_polar_longitudinal_frequency_cm-1": 638, "lines": [{"frequency_cm-1": 106, "symmetry": "Bu (⊥ b)", "relative_intensity": 4, "raman_active": false, "kinetic_energy": "Ag 74%"}, {"frequency_cm-1": 116, "symmetry": "Au (∥ b)", "relative_intensity": 1, "raman_active": false, "kinetic_energy": "Ag 76%, Sb 19%"}, {"frequency_cm-1": 118, "symmetry": "Bg", "relative_intensity": null, "raman_active": true, "kinetic_energy": "Sb 94%"}, {"frequency_cm-1": 168, "symmetry": "Bu (⊥ b)", "relative_intensity": 2, "raman_active": false, "kinetic_energy": "Ag 58%, O 28%"}, {"frequency_cm-1": 213, "symmetry": "Bg", "relative_intensity": null, "raman_active": true, "kinetic_energy": "O 89%"}, {"frequency_cm-1": 214, "symmetry": "Ag", "relative_intensity": null, "raman_active": true, "kinetic_energy": "O 86%"}, {"frequency_cm-1": 260, "symmetry": "Bu (⊥ b)", "relative_intensity": 0, "raman_active": false, "kinetic_energy": "O 65%, Sb 18%, Ag 17%"}, {"frequency_cm-1": 282, "symmetry": "Bu (⊥ b)", "relative_intensity": 13, "raman_active": false, "kinetic_energy": "O 92%"}, {"frequency_cm-1": 283, "symmetry": "Au (∥ b)", "relative_intensity": 18, "raman_active": false, "kinetic_energy": "O 89%"}, {"frequency_cm-1": 286, "symmetry": "Ag", "relative_intensity": null, "raman_active": true, "kinetic_energy": "Sb 80%, O 20%"}, {"frequency_cm-1": 291, "symmetry": "Bg", "relative_intensity": null, "raman_active": true, "kinetic_energy": "Sb 85%, O 15%"}, {"frequency_cm-1": 312, "symmetry": "Ag", "relative_intensity": null, "raman_active": true, "kinetic_energy": "O 99%"}, {"frequency_cm-1": 501, "symmetry": "Au (∥ b)", "relative_intensity": 54, "raman_active": false, "kinetic_energy": "O 88%", "motion": "stretches Sb–O"}, {"frequency_cm-1": 501, "symmetry": "Bg", "relative_intensity": null, "raman_active": true, "kinetic_energy": "O 100%", "motion": "stretches Sb–O"}, {"frequency_cm-1": 502, "symmetry": "Bu (⊥ b)", "relative_intensity": 100, "raman_active": false, "kinetic_energy": "O 87%", "motion": "stretches Sb–O"}, {"frequency_cm-1": 505, "symmetry": "Ag", "relative_intensity": null, "raman_active": true, "kinetic_energy": "O 100%", "motion": "stretches Sb–O"}, {"frequency_cm-1": 524, "symmetry": "Bu (⊥ b)", "relative_intensity": 61, "raman_active": false, "kinetic_energy": "O 78%, Sb 21%", "motion": "stretches Sb–O"}, {"frequency_cm-1": 537, "symmetry": "Au (∥ b)", "relative_intensity": 14, "raman_active": false, "kinetic_energy": "O 97%", "motion": "stretches Sb–O"}, {"frequency_cm-1": 542, "symmetry": "Bu (⊥ b)", "relative_intensity": 12, "raman_active": false, "kinetic_energy": "O 96%", "motion": "stretches Sb–O"}, {"frequency_cm-1": 566, "symmetry": "Bg", "relative_intensity": null, "raman_active": true, "kinetic_energy": "O 94%", "motion": "stretches Sb–O"}, {"frequency_cm-1": 612, "symmetry": "Ag", "relative_intensity": null, "raman_active": true, "kinetic_energy": "O 100%", "motion": "stretches Sb–O"}, {"frequency_cm-1": 614, "symmetry": "Bg", "relative_intensity": null, "raman_active": true, "kinetic_energy": "O 95%", "motion": "stretches Sb–O"}, {"frequency_cm-1": 630, "symmetry": "Ag", "relative_intensity": null, "raman_active": true, "kinetic_energy": "O 95%", "motion": "stretches Sb–O"}, {"frequency_cm-1": 637, "symmetry": "Au (∥ b)", "relative_intensity": 0, "raman_active": false, "kinetic_energy": "O 100%", "motion": "stretches Sb–O"}]}, "ground_state": {"method": "r²SCAN", "program": "dft", "energy_above_hull_meV_per_atom": 31, "magnetic_order": "antiferromagnetic", "kind_of_order_is_decided_in_this_method": false}, "notes_on_the_results": {"notes": ["In r²SCAN the gap is under 0.3 eV, so the crystal was relaxed again in PBEsol+U, with a U of 5 eV on Ag. These results are for that crystal, and the structure that is given is the one from which it began. The new cell is 0.6% larger, and its gap on the k-mesh is 0.45 eV.", "The Born charges, as means over directions and each element's atoms, are 2.68 for Ag, 4.81 for Sb and −2.05 for O. A line's dipole needn't follow from the mean Born charges, since their principal values run from 2.13 to 3.41 for Ag and from −3.38 to −0.95 for O.", "The remaining notes are on the crystal's structure and ground state.", "The crystal's relaxation began in space group P-31m with 9 atoms in the primitive cell, and didn't keep that symmetry.", "The magnetic order is undecided, since the states that were compared may fill their orbitals differently.", "Against the structure on which the magnetic orders were first compared, the lowest one's relaxation strains the crystal by up to 5.1% and shifts atoms by up to 0.11 Å.", "Without a U, the gap in r²SCAN of a compound with moments on an open d shell can be several times too narrow."]}, "run_times": {"this_property": ["PBEsol+U single point, 4 runs (18 atoms, spin-polarised): from 7 s (24 k-points, light settings) to 15 s (45 k-points) on 4 vCPUs (AMD EPYC), summing to 41 s.", "PBEsol+U single point, 2 runs (18 atoms, spin-polarised): 13 s (192 k-points) and 13 s (175 k-points) on 16 vCPUs (AMD EPYC).", "PBEsol+U search for the lowest filling of the orbitals, 2 runs (18 atoms, 12 k-points, spin-polarised, light settings): 5 to 7 s each on 4 vCPUs (AMD EPYC).", "PBEsol+U relaxation (18 atoms, 90 k-points, spin-polarised, 7 steps): 15 s on 16 vCPUs (AMD EPYC).", "PBEsol+U single point with band energies, 3 runs (18 atoms, 175 k-points, spin-polarised): from 10 s (bands at 17 k-points) to 24 s (bands at 175 k-points) on 16 vCPUs (AMD EPYC), summing to 49 s.", "PBEsol+U DFPT Γ-point phonons, permittivity and Born charges with their ground state (18 atoms, 175 k-points, further k-points of its own for the field's response, spin-polarised): 2.7 min on 16 vCPUs (AMD EPYC).", "Together these used 71 vCPU-minutes."]}}